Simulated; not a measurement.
{"formula": "Na3NpO4", "space_group": "Fmmm", "property": "phonon spectrum", "method": {"name": "harmonic phonons by finite displacements in r²SCAN", "program": "The DFT code for the forces and phonopy 4.13 for the interpolation, with our own scripts for the force constants and sums", "known_error": "In our tests of r²SCAN on magnetic insulators, mostly with a U, the highest optical frequency at Γ, without any longitudinal shift, was typically 1% from the measured one and at worst 35% (17 crystals), and the entropy, which lacks the spins' part, up to 22% too low (4)."}, "notes": ["The force constants are from frozen waves at 8 distinct wavevectors, on a superlattice that is at least 11 Å across.", "Its magnetic state has less symmetry than its space group, as has any distortion that comes with it, which can split modes, and where it makes two kinds of one named point, the softer is listed.", "The LO–TO splitting is from Born charges and ε∞ found by perturbation theory with PBEsol+U, on the crystal as relaxed in PBEsol+U, with a U of 4 eV on Np, so the longitudinal modes and the highest frequency are less sure than the rest.", "The optical frequencies at Γ are without the shift of the longitudinal modes.", "The sums over the modes are given whether or not the crystal survives to each temperature, and leave out anharmonicity, thermal expansion and the spins' part.", "An instability between the calculated wavevectors could be missed, as could a weak one to a uniform strain.", "The Debye temperature is that of a Debye spectrum with the same mean frequency, and can lie far from the usual one, which rests on the sound waves.", "The dispersion's lines are in the reciprocal axes of the conventional cell, and run from Γ up to the wave that doubles the primitive cell. A point with * is interpolated, which is least sure for the lowest branches, and can make a real mode imaginary. At ζ = 0 the longitudinal modes have their shift for that direction. The moments make some equivalent directions unlike. Each line is only one of those, and its indices don't say which.", "Wavevectors q are in the reciprocal axes of the conventional cell.", "The vibrations are calculated without spin–orbit coupling, which can shift them with such heavy atoms.", "We haven't tested the vibrations of any compound of Np, Pu, Am or Cm against measurement.", "The remaining notes are on the crystal's structure and ground state.", "A partly filled 5f shell has several states in r²SCAN, and a calculation can end in one that is up to 0.1 eV per atom above the lowest, with another gap and another ranking of the magnetic orders.", "The ground state's moments on neptunium are the spins alone, without the orbital moments that spin–orbit coupling brings. The real moments on neptunium, and their order, may be quite different, or they may vanish.", "r²SCAN puts the filled 5f levels of neptunium too high and the empty ones too low, so the real gap may be much wider than r²SCAN's, as it was by 1.5 to 2 eV in our tests of three dioxides.", "With spin–orbit coupling a gap in r²SCAN is usually too narrow, so it needn't be nearer the real one than the gap without.", "r²SCAN can choose the wrong magnetic order, or give one to a crystal that really has none."], "caution": "The crystal's structure or ground state is in some doubt; see the notes after the results.", "structure": {"cell": {"a": 6.652, "b": 9.512, "c": 13.35}, "sites": [["Na", "8e", 0.25, 0.25, 0], ["Na", "8f", 0.25, 0.25, 0.25], ["Na", "8i", 0, 0, 0.1172], ["Np", "8i", 0, 0, 0.3688], ["O", "8d", 0.25, 0, 0.25], ["O", "8g", 0.2781, 0, 0], ["O", "16m", 0, 0.2071, 0.3724]], "relaxed_in": "r²SCAN", "starting_structure": "a measured one from the Crystallography Open Database"}, "values": {"has_imaginary_modes": false, "highest_frequency_cm-1": 721, "optical_frequencies_at_gamma_cm-1": [39, 50, 116, 123, 157, 163, 176, 188, 192, 204, 207, 212, 214, 220, 226, 232, 237, 238, 240, 259, 262, 265, 267, 272, 274, 274, 287, 297, 315, 317, 320, 326, 340, 343, 351, 363, 364, 374, 380, 412, 470, 587, 587, 617, 620], "highest_longitudinal_frequency_at_gamma_cm-1": 721, "frequencies_at_zone_boundary_cm-1": {"q = (0, 0, 1)": [40, 50, 58, 72, 73, 86, 111, 130, 160, 175, 190, 191, 204, 208, 213, 216, 219, 220, 230, 231, 237, 244, 244, 247, 254, 266, 276, 276, 295, 297, 308, 310, 321, 323, 334, 338, 345, 348, 355, 368, 399, 400, 484, 533, 572, 586, 603, 659], "q = (0, 1, 0)": [42, 70, 72, 76, 110, 114, 123, 132, 144, 151, 173, 185, 188, 190, 192, 218, 230, 234, 236, 238, 241, 241, 245, 246, 256, 274, 278, 279, 282, 290, 304, 319, 323, 329, 330, 333, 344, 346, 355, 362, 373, 394, 433, 449, 604, 626, 663, 673], "q = (1, 0, 0)": [43, 54, 79, 99, 110, 114, 119, 131, 139, 176, 180, 183, 184, 187, 204, 204, 218, 223, 224, 234, 238, 250, 252, 252, 261, 265, 266, 271, 274, 291, 294, 304, 327, 331, 333, 344, 348, 350, 362, 364, 378, 383, 403, 484, 615, 633, 634, 671], "q = (1/2, 1/2, 1/2)": [60, 61, 67, 75, 91, 106, 119, 136, 170, 174, 180, 189, 192, 201, 216, 217, 224, 226, 230, 236, 242, 246, 254, 256, 261, 265, 265, 270, 284, 291, 308, 313, 323, 325, 329, 338, 349, 357, 360, 365, 378, 413, 442, 463, 606, 609, 638, 656]}, "dispersion_cm-1": {"(ζ, 0, 0)": {"ζ = 0": [0, 0, 0, 39, 50, 116, 123, 158, 163, 176, 188, 192, 204, 207, 212, 214, 220, 226, 232, 238, 238, 240, 261, 262, 266, 267, 272, 274, 274, 287, 297, 317, 320, 320, 340, 340, 350, 362, 363, 374, 380, 412, 470, 545, 587, 587, 617, 620], "ζ = 1/2*": [43, 53, 69, 79, 104, 108, 111, 150, 172, 176, 181, 188, 197, 204, 208, 215, 222, 224, 232, 236, 238, 246, 248, 254, 257, 259, 261, 270, 284, 296, 304, 317, 325, 326, 336, 339, 354, 359, 362, 368, 381, 397, 427, 517, 603, 611, 615, 647], "ζ = 1": [43, 54, 79, 99, 110, 114, 119, 131, 139, 176, 180, 183, 184, 187, 204, 204, 218, 223, 224, 234, 238, 250, 252, 252, 261, 265, 266, 271, 274, 291, 294, 304, 327, 331, 333, 344, 348, 350, 362, 364, 378, 383, 403, 484, 615, 633, 634, 671]}, "(0, ζ, 0)": {"ζ = 0": [0, 0, 0, 50, 88, 116, 123, 157, 163, 176, 188, 192, 204, 211, 212, 214, 220, 226, 232, 237, 238, 241, 259, 262, 265, 267, 272, 274, 284, 287, 297, 316, 317, 320, 326, 340, 346, 363, 363, 373, 375, 380, 412, 470, 587, 617, 620, 721], "ζ = 1/2*": [47, 47, 53, 62, 94, 104, 119, 145, 153, 162, 182, 187, 195, 195, 199, 224, 230, 232, 234, 237, 238, 245, 249, 252, 265, 268, 277, 279, 280, 290, 300, 319, 320, 325, 328, 335, 344, 351, 358, 371, 380, 387, 432, 441, 600, 623, 635, 704], "ζ = 1": [42, 70, 72, 76, 110, 114, 123, 132, 144, 151, 173, 185, 188, 190, 192, 218, 230, 234, 236, 238, 241, 241, 245, 246, 256, 274, 278, 279, 282, 290, 304, 319, 323, 329, 330, 333, 344, 346, 355, 362, 373, 394, 433, 449, 604, 626, 663, 673]}, "(0, 0, ζ)": {"ζ = 0": [0, 0, 0, 39, 50, 116, 123, 157, 163, 176, 189, 192, 204, 207, 212, 214, 220, 226, 232, 237, 238, 240, 259, 262, 265, 267, 272, 274, 287, 293, 297, 315, 320, 326, 333, 343, 351, 363, 364, 374, 380, 412, 469, 546, 587, 587, 617, 627], "ζ = 1/2*": [32, 35, 41, 51, 67, 104, 106, 149, 158, 181, 192, 195, 198, 213, 213, 215, 220, 224, 226, 234, 238, 246, 246, 251, 255, 271, 272, 283, 293, 295, 296, 307, 314, 333, 341, 341, 351, 353, 356, 366, 393, 404, 480, 537, 576, 598, 599, 647], "ζ = 1": [40, 50, 58, 72, 73, 86, 111, 130, 160, 175, 190, 191, 204, 208, 213, 216, 219, 220, 230, 231, 237, 244, 244, 247, 254, 266, 276, 276, 295, 297, 308, 310, 321, 323, 334, 338, 345, 348, 355, 368, 399, 400, 484, 533, 572, 586, 603, 659]}}, "density_of_states": {"bin_width_cm-1": 40, "percent_of_modes": [1, 7, 7, 4, 10, 15, 15, 9, 12, 7, 2, 2, 1, 0, 1, 5, 2, 0]}, "mean_frequency_cm-1": 278, "mean_frequency_by_element_cm-1": {"Na": 207, "Np": 147, "O": 364}, "debye_temperature_of_the_mean_frequency_K": 533, "widest_gap_cm-1": 26, "branch_groups": [{"branches": 7, "range_cm-1": [0, 123], "kinetic_energy_percent": {"Np": 56, "Na": 34}}, {"branches": 37, "range_cm-1": [130, 546], "kinetic_energy_percent": {"O": 53, "Na": 42}}, {"branches": 4, "range_cm-1": [572, 721], "kinetic_energy_percent": {"O": 93}}], "zero_point_energy_meV_per_atom": 51.7, "vibrational_free_energy_meV_per_atom": {"50 K": 51, "100 K": 49, "200 K": 38, "298 K": 18, "600 K": -84, "1000 K": -275}, "vibrational_entropy_J_per_K_mol_atoms": {"50 K": 1.8, "100 K": 6.2, "200 K": 15.8, "298 K": 23.7, "600 K": 39.5, "1000 K": 51.9}, "isochoric_heat_capacity_J_per_K_mol_atoms": {"50 K": 3.4, "100 K": 9.8, "200 K": 17.9, "298 K": 21.1, "600 K": 23.8, "1000 K": 24.5}, "isochoric_specific_heat_at_298_K_J_per_g_K": 0.456, "mean_on_site_force_constant_N_per_m": {"Na": 65, "Np": 519, "O": 142}, "rms_displacement_along_one_axis_at_298_K_Å": {"Na": 0.138, "Np": 0.067, "O": 0.091}, "rms_displacement_along_one_axis_at_0_K_Å": {"Na": 0.067, "Np": 0.027, "O": 0.059}, "rms_displacement_by_axis_at_298_K_Å": {"Na": {"a": 0.102, "b": 0.19, "c": 0.102}, "Np": {"a": 0.064, "b": 0.077, "c": 0.059}, "O": {"a": 0.089, "b": 0.094, "c": 0.09}}}, "ground_state": {"method": "r²SCAN", "program": "dft", "energy_above_hull_meV_per_atom": 0, "magnetic_order": "antiferromagnetic"}, "notes_on_the_results": {"notes": ["The zone's boundary is listed only where a wave doubles the cell. The softest mode there has 82% of its kinetic energy on Na and 15% on Np, and moves the atoms mostly along b. Na moves furthest.", "The forces are those of its calculated antiferromagnetic order at 0 K.", "The remaining notes are on the crystal's structure and ground state.", "In its magnetic order, a distortion strains the crystal by up to 0.4%, which is averaged out in the structure that is given.", "The ground state's band edges weren't searched for again with spin–orbit coupling, so its gap with that may be too wide."]}, "run_times": {"this_property": ["r²SCAN single point, 237 runs (spin-polarised): from 2.8 min (32 atoms, 64 k-points) to 28 min (64 atoms, 32 k-points) on 16 vCPUs, summing to 41 h.", "PBEsol+U single point, 3 runs (32 atoms, spin-polarised): from 23 s (24 k-points) to 84 s (105 k-points) on 16 vCPUs (AMD EPYC), summing to 2.4 min.", "PBEsol+U search for the lowest filling of the orbitals (32 atoms, 8 k-points, spin-polarised, light settings): 3.2 min on 4 vCPUs (AMD EPYC).", "PBEsol+U relaxation (32 atoms, 24 k-points, spin-polarised, 7 steps): 2.4 min on 16 vCPUs (AMD EPYC).", "PBEsol+U single point with band energies, 2 runs (32 atoms, 105 k-points, spin-polarised): 95 s (bands at 118 k-points) and 97 s (bands at 83 k-points) on 16 vCPUs (AMD EPYC).", "PBEsol+U DFPT permittivity and Born charges with their ground state (32 atoms, 40 k-points, 160-point k-mesh for the field's response in a reduced basis, spin-polarised): 12 min on 32 vCPUs (AMD EPYC).", "phonopy, phonon spectrum and thermal properties from given force constants (16 atoms): 5 s on 4 vCPUs (AMD EPYC).", "phonopy, phonon density of states from given force constants (16 atoms): 3 s on 4 vCPUs (AMD EPYC).", "phonopy, phonon dispersion from given force constants (16 atoms): 2 s on 4 vCPUs (AMD EPYC).", "Together these used 671 vCPU-hours."]}}